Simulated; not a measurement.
{"material": "amorphous La₄₁Zr₃₀Ta₂₉ oxide", "nominal_atomic_percent": {"La": 13.95, "O": 65.99, "Ta": 9.86, "Zr": 10.2}, "how_its_cells_were_made": "The learned potential PET-MAD-S 1.6 cooled 6 melts of about 100 atoms (starting temperature 4400 to 4500 K) at 96 to 99 K/ps, with its pressure corrected to DFT's, to 45% of their starting temperature, and then to 300 K in a few ps. VASP, in r²SCAN+rVV10 without spin, then relaxed each glass's atoms and volume at 0 K. Springs kept the hot anions from pairing. So fast a quench leaves more disorder than a real glass has, and the composition may really crystallise or unmix.", "cell": "Number 4 of 6. One cell's values scatter about the glass's.", "atoms_in_the_cell": {"La": 14, "O": 68, "Ta": 10, "Zr": 11}, "structure": {"method": "A learned potential's quench, last relaxed in r²SCAN+rVV10 by our DFT code.", "cubic_cell_side_angstrom": 11.503, "positions_angstrom": {"La": [[8.04, 7.27, 3.69], [6.83, 11.15, 1.68], [7.89, 3.05, 3.12], [6.56, 4.8, 6.12], [6.81, 10.48, 9.54], [4.2, 7.67, 7.24], [3.56, 4.28, 8.59], [1.87, 3.84, 1.36], [9.79, 0.78, 7.62], [3.96, 1.68, 3.68], [9.84, 5.07, 0.66], [11.23, 5.16, 4.4], [2.27, 7.57, 10.75], [2.56, 8.42, 3.32]], "O": [[11.28, 4.46, 2.27], [5.11, 4.98, 3.73], [2.38, 9.94, 0.5], [11.24, 10.82, 0.55], [6.75, 9.74, 7.28], [8.37, 0.71, 3.15], [9.76, 7.99, 7.62], [4.71, 2.69, 9.89], [6.91, 2.18, 11.01], [5.11, 0.3, 5.72], [1.7, 4.44, 5.89], [8.87, 9.11, 5.61], [2.41, 1.48, 5.54], [7.91, 2.98, 7.1], [8.55, 5.04, 4.18], [6.41, 2.54, 4.91], [8.19, 0.34, 5.79], [9.14, 10.57, 8.93], [6.92, 9.15, 0.34], [3.13, 1.61, 1.41], [9.31, 2.69, 1.07], [8.9, 6.17, 10.26], [4.25, 4.1, 0.8], [0.7, 7.92, 7.19], [1.68, 3.59, 10.26], [10.42, 7.28, 4.57], [9.42, 8.75, 10.77], [4.59, 8.84, 10.76], [8.68, 7.02, 1.29], [6.02, 7.29, 2.5], [1.9, 11.35, 3.19], [4.5, 11.2, 8.64], [8.49, 11.48, 11.36], [7.17, 0.95, 8.26], [8.52, 5.63, 7.3], [0.93, 9.13, 4.83], [11.33, 1.3, 5.72], [5.85, 1.83, 2.1], [0.63, 1.94, 0.43], [0.15, 8.93, 9.79], [3.61, 7.17, 1.27], [6.01, 4.67, 8.49], [6.67, 7.24, 6.15], [7.36, 8.04, 9.14], [2.76, 9.23, 9.03], [11.09, 10.36, 6.62], [6.15, 6.67, 0.03], [2.78, 3.58, 3.5], [0.29, 11.31, 9.06], [2.32, 10.69, 6.67], [10.89, 5.36, 8.57], [2.29, 0.66, 10.53], [3.59, 7.48, 5.06], [5.18, 0.08, 11.33], [2.26, 2.02, 8.13], [8.79, 3.26, 9.57], [10.52, 3.77, 6.26], [10.66, 10.76, 3.95], [4.8, 9.74, 2.19], [7.24, 4.56, 1.53], [7.91, 9.63, 3.18], [5.14, 2.34, 7.32], [11.31, 2.59, 8.36], [10.4, 1.2, 10.21], [0.14, 6.43, 11.03], [1.82, 6.21, 3.51], [3.25, 6.5, 9.01], [4.24, 5.37, 6.51]], "Ta": [[8.81, 1.86, 11.05], [0.91, 1.93, 9.96], [8.88, 10.8, 4.27], [9.58, 4.24, 7.84], [7.84, 7.52, 11.16], [7.81, 8.25, 7.25], [5.16, 8.32, 1.06], [10.41, 10.43, 10.41], [10.88, 8.52, 5.93], [6.59, 1.33, 6.34]], "Zr": [[0.98, 11.26, 5.03], [4.84, 2.13, 0.31], [5.52, 5.37, 1.75], [6.57, 2.9, 9.02], [3.63, 0.75, 7.19], [0.95, 2.72, 6.58], [1.52, 0.15, 1.14], [10.54, 7.14, 9.49], [3.62, 10.61, 10.41], [1.11, 9.75, 8.06], [3.25, 5.32, 4.67]]}}, "density": {"method": "The volume that VASP's r²SCAN+rVV10 gave after the learned potential's quench.", "known_error": "It was 4% from the measured density (root mean square) in 45 oxide glasses and dense films.", "g_per_cm3": 6.38}, "thermal_conductivity": {"method": "Calculated by the harmonic theory of Allen and Feldman, in r²SCAN+rVV10 without spin, by our plane-wave PAW DFT code. That relaxed the cell's atoms again at its volume, to 0.003 eV/Å, and found its force constants by perturbation theory, at 500 eV and Γ. They were interpolated to 4×4×4 wavevectors, with the long-ranged forces of the Born charges. A mode's diffusivity sums its couplings to the others by the heat flux, and we gave that sum's delta function a Gaussian's standard deviation of 0.98 meV, which is four spacings of the lower half of the modes. The modes have Bose–Einstein statistics, and the structure is frozen at every temperature. Anharmonicity, the long free paths of sound waves, any electrons' heat and a film's interfaces are left out.", "known_error": "It usually reads low, and it failed its check on films. For about 55 bulk oxide glasses at room temperature, it gave a median 0.8 of the measured value, and 0.65 to 1.1 for eight in ten. About a quarter of those were measured as diffusivities, which we multiplied by our own heat capacities. For 19 oxide and nitride films the median was 0.8 too, but that range was 0.5 to 1.6, and it predicted the changes between one laboratory's films no better than assuming none. In–Zn and In–Ga–Zn oxides read 0.45 to 0.75, and no oxide of Hf or Zr could be checked. Other temperatures are nearly unchecked, and the cold values can be much lower still, as Si₃N₄'s was at 100 K.", "at_300_k_w_per_m_k": 0.68, "along_x_y_and_z_at_300_k_w_per_m_k": [0.712, 0.632, 0.696], "by_temperature_w_per_m_k": {"100 K": 0.348, "150 K": 0.475, "200 K": 0.568, "250 K": 0.634, "300 K": 0.68, "400 K": 0.737, "500 K": 0.768, "600 K": 0.787}}, "dielectric_response": {"method": "Perturbation theory in r²SCAN+rVV10 by our DFT code, on a shifted 2×2×2 mesh, with the ions' part from the harmonic modes at Γ. One soft mode can dominate that part in a cell.", "known_error": "These weren't themselves checked against measurements. In 356 oxide cells both constants were a median 2% above those of a method in VASP, whose static constant erred by about 25% against measured oxides. That one was 1.6 to 1.8 times too high for five of nine films with much La or Zr, and only 0.4 to 0.6 of the four highest measured constants, those of Nb₂O₅, SrTa₂O₆, LaLuO₃ and a bismuth borate.", "electronic_dielectric_constant": 4.19, "static_dielectric_constant": 22.5, "mean_born_charges_e": {"La": 4.23, "O": -2.48, "Ta": 5.59, "Zr": 4.87}}, "run_times": ["r²SCAN+rVV10 relaxation, perturbation theory with a field and Allen–Feldman sums in our DFT code (103 atoms): 752 s on 16 vCPUs (AMD EPYC)."]}